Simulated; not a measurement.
{"material": "amorphous SiO₂/largely crystalline HfO₂ with an oxide layer of 75% Mg and 25% Sr", "family": "dipole layers between amorphous silica and largely crystalline hafnia", "design": {"dopant": "Sr", "codopant": "Mg", "share": 75}, "added_cations_1e14_per_cm2": {"Mg": 5.44, "Sr": 1.81}, "method": "Learned potentials made this structure. NEP89 quenched the two films, and PET-MAD relaxed them, and then, with every mass set to 25 u, melted the middle of the stack at 5000 K, held it at 3200 K for 4.5 ps, cooled it to 1400 K in 9 ps and then to 100 K, and relaxed it. r²SCAN at 500 eV (PAW, Γ point, dipole correction) then relaxed it for up to 12 steps, towards 0.12 eV/Å. Atoms tagged 0 stayed where the potentials put them, and those tagged 2 moved as one body. The undoped stacks' and crystalline oxides' values were calculated beforehand in the DFT code, with the same PAW files. A threshold shift is the vacuum step of a blank, which is the same stack with a layer of HfO₂, less this stack's.", "check_against_measurements": "This method missed its check: for six elements, differences between mean shifts were 0.32 V off, where 0.25 was allowed and predicting no change gives 0.44. That supports a large change's direction, and not its size. The other quantities are unchecked. Measured with Sr alone, in other stacks: the most negative of five caps of unknown dose (Kirsch et al., Applied Physics Letters, 2008), whose shifts were 0.25 to 0.6 V in size (Sivasubramani et al., VLSI Symposium 2007).", "limits": "There is no silicon channel, gate metal or fixed charge, and the layer was put at the interface by hand. The potentials have no explicit long-range electrostatics. PET-MAD's energies favour large dipoles more than r²SCAN's do, so it probably exaggerates differences between layers. The slab's free faces can set its gap. The melt's height is fixed by an assumed volume for each oxide, which the added thickness mostly repeats.", "note": "This is one small glass. Its step scatters from glass to glass by 0.6 to 1.2 V, depending on the layer, so only the mean of many is a prediction. A state's shares are as the DFT code divides it among the atoms, and another division would give other shares.", "zero_of_the_shifts": "The blank only adds HfO₂ to HfO₂, which should shift nothing, yet its vacuum step lies 0.26 ± 0.05 V from that of the stack with no layer, for an unknown cause. So the zero of these shifts is unsure by about that much, and those from the blank were mostly more negative than the measured ones.", "threshold_shift_of_all_cells_V": {"mean": -0.595, "standard_error": 0.08, "cells": 128, "mean_from_the_stack_with_no_layer": -0.33}, "r2SCAN": {"vacuum_step_hafnia_less_silica_eV": 0.348, "slab_gap_eV": 3.562, "highest_filled_state_shares": {"O": 0.95, "Si": 0.0, "Hf": 0.05, "Mg": 0.0, "Sr": 0.0}, "lowest_empty_state_shares": {"O": 0.63, "Si": 0.14, "Hf": 0.07, "Mg": 0.07, "Sr": 0.1}, "threshold_shift_V": -1.941, "largest_force_left_eV_per_angstrom": 1.448, "dopants": {"Mg": {"effective_coordination_number": 4.22, "oxygen_bond_angstrom": 2.004, "share_of_its_oxygens_on_Si": 0.43, "share_of_its_oxygens_on_Hf": 0.57}, "Sr": {"effective_coordination_number": 5.41, "oxygen_bond_angstrom": 2.582, "share_of_its_oxygens_on_Si": 0.64, "share_of_its_oxygens_on_Hf": 0.55}}, "Si_O_Si_bridges": 43, "oxygens_on_one_Si": 10, "O_O_bonds": 0}, "structure_from_the_learned_potentials": {"cell_angstrom": [10.5, 10.5, 28.0], "elements": "O O O Si O O Si O O Si Si Si O O Si Si O Si O Si O Si Si Si O O Si O Si O O O Si Si O O Si O O Si O O Si O O O O O O O O O O Si O Si Si O O Si O O O O O O O O Si O O O O O O O Hf Hf Hf Hf Hf Hf O Hf O Hf O O O O Hf O Hf O O O Hf O O Hf O O O O O O Hf Hf O O O O Hf Hf O O O O O O O O O O Hf O O O O O Hf Hf Hf Hf O Hf O Hf O O O O O Hf O O O Mg Sr Mg O O O O Mg Sr O Mg Mg Mg", "tags": "1001000010000011101111011111001000101000010000101111001100011000011101012112222121111112122211222211221111112121212121112122212122112222121212211111111111111111", "positions_angstrom": [[1.367, 10.438, 12.785], [1.394, 6.51, 7.294], [8.62, 4.161, 5.036], [10.173, 8.219, 10.706], [8.257, 10.079, 8.576], [5.277, 7.773, 5.508], [3.845, 8.242, 6.076], [9.301, 0.424, 6.474], [5.092, 8.267, 10.077], [4.896, 7.31, 8.786], [1.675, 0.043, 8.662], [8.517, 4.153, 8.164], [9.757, 8.275, 7.208], [2.667, 0.768, 7.625], [8.581, 9.956, 10.116], [7.07, 2.012, 10.915], [5.755, 1.939, 11.868], [6.628, 7.547, 6.362], [4.278, 5.89, 9.429], [1.859, 0.972, 11.639], [4.059, 2.254, 9.802], [8.568, 4.627, 11.25], [4.367, 3.67, 6.079], [4.677, 8.042, 11.66], [10.187, 9.866, 10.444], [7.833, 5.701, 12.194], [1.061, 3.877, 11.835], [0.253, 7.944, 12.151], [2.022, 5.938, 5.911], [6.277, 7.185, 7.929], [8.468, 8.324, 10.538], [3.202, 4.806, 5.944], [3.911, 0.792, 6.614], [8.727, 9.536, 7.125], [6.557, 2.422, 9.419], [3.847, 7.892, 7.68], [3.373, 6.717, 15.182], [3.892, 2.138, 5.656], [4.679, 3.568, 7.668], [0.535, 7.675, 8.014], [0.061, 2.708, 6.205], [8.043, 3.105, 11.547], [7.195, 4.681, 5.706], [7.486, 8.92, 6.294], [1.434, 8.998, 8.258], [0.747, 5.16, 5.194], [10.145, 4.61, 11.587], [3.81, 9.864, 5.833], [0.152, 7.225, 9.538], [7.777, 0.545, 10.949], [5.94, 7.61, 12.51], [3.249, 1.709, 12.237], [7.202, 4.192, 7.244], [10.064, 4.243, 5.856], [8.351, 4.839, 9.626], [3.558, 5.382, 10.828], [5.148, 2.332, 8.597], [7.341, 6.294, 5.645], [0.371, 0.977, 8.461], [4.332, 2.541, 11.37], [2.17, 0.211, 10.211], [2.702, 7.331, 5.322], [9.688, 4.899, 7.307], [8.979, 2.593, 8.281], [5.714, 4.137, 5.228], [2.08, 4.724, 10.817], [4.428, 4.178, 11.574], [0.929, 2.3, 11.373], [9.943, 1.676, 7.329], [3.493, 6.806, 11.661], [5.21, 1.019, 7.61], [3.844, 9.231, 12.295], [9.929, 0.884, 22.964], [1.182, 4.338, 17.387], [9.854, 9.271, 19.265], [1.18, 3.277, 20.948], [2.932, 4.695, 21.429], [1.18, 2.032, 22.536], [8.185, 7.277, 22.539], [8.306, 3.16, 18.87], [6.432, 4.696, 21.428], [6.046, 0.469, 17.456], [4.4, 9.836, 17.221], [7.975, 8.526, 18.806], [7.792, 9.773, 17.243], [1.246, 8.697, 18.804], [8.532, 6.948, 17.715], [8.191, 8.526, 20.956], [9.724, 4.605, 19.314], [1.181, 5.805, 21.149], [9.932, 9.941, 21.442], [1.183, 8.526, 20.956], [10.446, 0.993, 16.484], [6.258, 9.772, 19.255], [9.936, 8.573, 22.918], [2.931, 8.575, 22.912], [8.181, 2.03, 22.534], [2.929, 3.327, 22.904], [8.151, 4.383, 17.218], [1.015, 3.791, 15.356], [9.93, 3.326, 22.909], [4.68, 0.556, 21.145], [2.934, 7.278, 19.125], [9.868, 2.548, 15.224], [6.24, 0.181, 15.369], [1.778, 1.912, 16.05], [6.725, 5.924, 16.956], [2.699, 5.717, 17.784], [4.683, 5.809, 21.141], [6.154, 7.326, 18.395], [6.429, 3.326, 22.9], [3.208, 4.451, 19.257], [2.929, 9.943, 21.438], [4.929, 3.445, 18.786], [2.936, 6.132, 22.957], [10.025, 5.166, 15.518], [8.183, 0.553, 21.15], [1.239, 10.126, 17.361], [2.923, 9.883, 19.322], [9.438, 1.795, 17.974], [2.931, 0.886, 22.96], [9.634, 10.109, 15.264], [1.179, 0.554, 21.151], [4.678, 3.283, 20.945], [6.431, 9.944, 21.437], [6.563, 4.512, 19.318], [6.433, 6.133, 22.956], [6.76, 4.718, 15.099], [8.187, 3.277, 20.948], [8.184, 5.806, 21.145], [7.701, 9.292, 15.208], [4.501, 8.435, 18.737], [4.68, 2.032, 22.53], [4.684, 7.279, 22.535], [9.932, 6.131, 22.961], [9.933, 4.692, 21.433], [4.406, 1.967, 17.437], [1.183, 7.278, 22.54], [3.801, 7.22, 16.701], [6.434, 8.575, 22.909], [0.908, 6.973, 17.756], [4.682, 8.531, 20.953], [6.429, 0.886, 22.958], [10.015, 5.524, 17.541], [6.621, 2.031, 18.597], [2.543, 5.339, 15.622], [8.329, 9.043, 13.331], [10.171, 9.659, 13.416], [3.821, 10.04, 14.594], [2.864, 0.72, 17.652], [4.534, 6.052, 14.321], [2.569, 7.913, 14.46], [4.908, 4.834, 17.261], [1.536, 3.942, 13.376], [2.151, 8.228, 12.608], [4.567, 3.754, 15.114], [6.96, 7.41, 15.472], [8.499, 3.928, 15.295], [7.786, 7.64, 12.174], [6.368, 6.184, 13.861]]}, "structure_after_r2SCAN": {"cell_angstrom": [10.5, 10.5, 28.0], "elements": "O O O Si O O Si O O Si Si Si O O Si Si O Si O Si O Si Si Si O O Si O Si O O O Si Si O O Si O O Si O O Si O O O O O O O O O O Si O Si Si O O Si O O O O O O O O Si O O O O O O O Hf Hf Hf Hf Hf Hf O Hf O Hf O O O O Hf O Hf O O O Hf O O Hf O O O O O O Hf Hf O O O O Hf Hf O O O O O O O O O O Hf O O O O O Hf Hf Hf Hf O Hf O Hf O O O O O Hf O O O Mg Sr Mg O O O O Mg Sr O Mg Mg Mg", "tags": "1001000010000011101111011111001000101000010000101111001100011000011101012112222121111112122211222211221111112121212121112122212122112222121212211111111111111111", "positions_angstrom": [[1.312, 10.473, 12.721], [1.394, 6.51, 7.294], [8.62, 4.161, 5.036], [10.092, 8.146, 10.698], [8.257, 10.079, 8.576], [5.277, 7.773, 5.508], [3.845, 8.242, 6.076], [9.301, 0.424, 6.474], [5.028, 8.354, 10.013], [4.896, 7.31, 8.786], [1.675, 0.043, 8.662], [8.517, 4.153, 8.164], [9.757, 8.275, 7.208], [2.667, 0.768, 7.625], [8.505, 9.854, 10.133], [7.084, 1.939, 10.881], [5.778, 2.009, 11.858], [6.628, 7.547, 6.362], [4.375, 5.86, 9.405], [1.827, 1.002, 11.605], [4.066, 2.316, 9.817], [8.617, 4.506, 11.17], [4.367, 3.67, 6.079], [4.639, 8.06, 11.585], [10.126, 9.775, 10.378], [7.948, 5.46, 12.233], [1.092, 3.928, 11.714], [0.236, 7.836, 12.096], [2.022, 5.938, 5.911], [6.277, 7.185, 7.929], [8.382, 8.244, 10.63], [3.202, 4.806, 5.944], [3.911, 0.792, 6.614], [8.727, 9.536, 7.125], [6.562, 2.368, 9.394], [3.847, 7.892, 7.68], [2.485, 7.376, 15.102], [3.892, 2.138, 5.656], [4.679, 3.568, 7.668], [0.535, 7.675, 8.014], [0.061, 2.708, 6.205], [8.209, 2.934, 11.406], [7.195, 4.681, 5.706], [7.486, 8.92, 6.294], [1.434, 8.998, 8.258], [0.747, 5.16, 5.194], [10.209, 4.612, 11.325], [3.81, 9.864, 5.833], [0.094, 7.192, 9.498], [7.636, 0.408, 10.953], [5.926, 7.523, 12.345], [3.247, 1.728, 12.239], [7.202, 4.192, 7.244], [10.064, 4.243, 5.856], [8.269, 4.829, 9.595], [3.572, 5.404, 10.766], [5.148, 2.332, 8.597], [7.341, 6.294, 5.645], [0.371, 0.977, 8.461], [4.343, 2.586, 11.385], [2.176, 0.205, 10.206], [2.702, 7.331, 5.322], [9.688, 4.899, 7.307], [8.979, 2.593, 8.281], [5.714, 4.137, 5.228], [2.13, 4.702, 10.671], [4.38, 4.228, 11.655], [0.974, 2.346, 11.308], [9.943, 1.676, 7.329], [3.423, 6.87, 11.488], [5.21, 1.019, 7.61], [3.848, 9.219, 12.332], [9.291, 1.343, 22.692], [0.548, 4.754, 17.15], [9.235, 9.703, 19.012], [0.542, 3.736, 20.677], [2.294, 5.153, 21.158], [0.542, 2.491, 22.264], [7.548, 7.735, 22.268], [7.748, 3.566, 18.6], [5.794, 5.154, 21.157], [5.512, 0.916, 17.199], [3.848, 10.323, 16.925], [7.347, 8.968, 18.588], [7.3, 10.263, 17.06], [0.608, 9.139, 18.549], [7.897, 7.308, 17.654], [7.553, 8.985, 20.685], [9.111, 5.037, 19.056], [0.544, 6.264, 20.877], [9.295, 10.399, 21.17], [0.545, 8.985, 20.684], [9.887, 1.487, 16.271], [5.626, 10.259, 18.976], [9.298, 9.032, 22.647], [2.293, 9.034, 22.64], [7.543, 2.488, 22.262], [2.292, 3.786, 22.633], [7.604, 4.759, 16.934], [0.416, 4.232, 15.153], [9.292, 3.784, 22.638], [4.043, 1.015, 20.874], [2.297, 7.7, 18.953], [9.24, 3.086, 15.025], [5.828, 0.598, 15.1], [1.178, 2.408, 15.849], [6.09, 6.242, 17.056], [2.057, 6.155, 17.618], [4.045, 6.268, 20.869], [5.5, 7.77, 18.302], [5.791, 3.785, 22.628], [2.54, 4.838, 19.024], [2.291, 10.402, 21.167], [4.266, 3.87, 18.506], [2.298, 6.591, 22.686], [9.462, 5.696, 15.238], [7.545, 1.012, 20.878], [0.644, 10.589, 17.134], [2.326, 10.333, 19.049], [8.884, 2.198, 17.812], [2.293, 1.345, 22.689], [9.231, 10.537, 15.109], [0.541, 1.013, 20.88], [4.041, 3.741, 20.674], [5.793, 10.402, 21.166], [5.918, 5.04, 18.914], [5.795, 6.591, 22.685], [6.036, 5.357, 15.021], [7.549, 3.736, 20.676], [7.546, 6.264, 20.874], [7.326, 9.699, 15.073], [3.839, 8.901, 18.468], [4.042, 2.491, 22.258], [4.046, 7.738, 22.264], [9.294, 6.589, 22.69], [9.295, 5.151, 21.162], [3.797, 2.414, 17.182], [0.545, 7.736, 22.269], [3.022, 7.838, 16.571], [5.796, 9.033, 22.638], [0.256, 7.427, 17.51], [4.044, 8.99, 20.682], [5.791, 1.345, 22.687], [9.39, 5.963, 17.28], [6.013, 2.52, 18.311], [1.837, 5.897, 15.435], [8.358, 8.75, 13.554], [10.315, 9.247, 13.831], [3.43, 10.495, 14.392], [2.283, 1.155, 17.408], [3.691, 6.956, 14.125], [1.544, 8.508, 14.39], [4.125, 5.33, 17.034], [1.478, 4.129, 13.282], [2.073, 8.385, 12.43], [3.812, 4.45, 14.706], [6.307, 8.041, 15.621], [7.873, 4.572, 14.901], [7.861, 7.368, 12.338], [5.555, 7.009, 14.204]]}, "run_times": ["melt and quench of 2 cells with the learned potential PET-MAD, 64 runs (160 atoms): 2,382 to 5,599 s each on 4 vCPUs (AMD EPYC, Intel Xeon).", "r²SCAN relaxation, 128 runs (160 atoms): 110 to 929 s each on 16 vCPUs (AMD EPYC, Intel Xeon).", "HSE06 single point, 4 runs (160 atoms): 426 to 671 s each on 16 vCPUs (AMD EPYC)."]}